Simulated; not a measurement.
{"formula": "La2O2Te", "space_group": "I4/mmm", "property": "spin–orbit splittings at the band edges", "method": {"name": "r²SCAN with spin–orbit coupling", "program": "dft", "known_error": "In our tests on 11 semiconductors with no atom heavier than tellurium, r²SCAN's split-off energies were typically 5% under the measured ones (in Carrier and Wei, arXiv:cond-mat/0403409), while its gaps are usually too narrow, and its spin splittings have had only one test against measurement (Sakano et al., arXiv:1205.3005)."}, "notes": ["The bands, and so the gap, were made self-consistent with spin–orbit coupling, with no atom moved.", "The crystal has an inversion, which with time reversal keeps every level twofold, so no band's spins are split.", "Coordinates of k are in the reciprocal axes of the conventional cell.", "The remaining notes are on the crystal's structure and ground state.", "The gap in r²SCAN is typically 20 to 30% too narrow, by our tests.", "With spin–orbit coupling a gap in r²SCAN is usually too narrow, so it needn't be nearer the real one than the gap without."], "values": {"r²SCAN_gap_without_the_coupling_eV": 2.46, "r²SCAN_gap_with_the_coupling_eV": 2.28, "valence_top_at": "Γ", "conduction_bottom_at": "zone-boundary point k = (0, 0, 1)", "valence_spin_splitting_meV": 0, "valence_spin_splitting_coefficient_α_eV_Å": 0, "conduction_spin_splitting_meV": 0, "conduction_spin_splitting_coefficient_α_eV_Å": 0}, "structure": {"cell": {"a": 4.131, "c": 13.159}, "sites": [["La", "4e", 0, 0, 0.3409], ["O", "4d", 0, 0.5, 0.25], ["Te", "2a", 0, 0, 0]], "relaxed_in": "r²SCAN", "starting_structure": "a measured one from the Crystallography Open Database"}, "ground_state": {"method": "r²SCAN", "program": "dft", "energy_above_hull_meV_per_atom": 0, "magnetic_order": "none"}, "notes_on_the_results": {"notes": ["Without the coupling, neither edge is a threefold level that lies clear of the other bands, so no split-off energy is given."]}, "run_times": {"this_property": ["r²SCAN+SOC single point with band energies (5 atoms, 100 k-points, with a search for the band edges): 16 s on 16 vCPUs (AMD EPYC)."]}}